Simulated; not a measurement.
{"material": "amorphous SiO₂/largely crystalline HfO₂ with an oxide layer of 50% Ta and 50% W, at 3.6×10¹⁴ cations/cm²", "family": "thinner and thicker dipole layers between amorphous silica and largely crystalline hafnia", "design": {"dopant": "W", "codopant": "Ta", "share": 50, "cations": 4}, "added_cations_1e14_per_cm2": {"Ta": 1.81, "W": 1.81}, "method": "Learned potentials made this structure. NEP89 quenched the two films, and PET-MAD relaxed them, and then, with every mass set to 25 u, melted the middle of the stack at 5000 K, held it at 3200 K for 4.5 ps, cooled it to 1400 K in 9 ps and then to 100 K, and relaxed it. r²SCAN at 500 eV (PAW, Γ point, dipole correction) then relaxed it for up to 12 steps, towards 0.12 eV/Å. Atoms tagged 0 stayed where the potentials put them, and those tagged 2 moved as one body. The undoped stacks' and crystalline oxides' values were calculated beforehand in the DFT code, with the same PAW files. A threshold shift is the vacuum step of a blank, which is the same stack with a layer of HfO₂, less this stack's. The blank's layer has as many cations as this one. What HSE06 adds to the blank is taken from a blank with eight. No cell was tested for whether bonds still join the silica to the hafnia.", "check_against_measurements": "At this dose the method failed its check. With La, Al and Y, mean shifts from the blank were 0.165 V off, where predicting no shift gives 0.166, though the three came out in the measured order. From the stack with no layer, which wasn't the check's zero, they were 0.05 V off. The measured values were interpolated or scaled from other doses, and the other elements and quantities are unchecked at this one. Measured with Ta alone, in other stacks: about +0.1 V from a cap of unknown dose (Sato et al., VLSI Symposium 2008). No measured shift was compared for W.", "limits": "There is no silicon channel, gate metal or fixed charge, and the layer was put at the interface by hand. The potentials have no explicit long-range electrostatics. PET-MAD's energies favour large dipoles more than r²SCAN's do, so it probably exaggerates differences between layers. The slab's free faces can set its gap. The melt's height is fixed by an assumed volume for each oxide, which the added thickness mostly repeats.", "note": "This is one small glass. Its step scatters from glass to glass by 0.6 to 1.2 V, depending on the layer, so only the mean of many is a prediction. A state's shares are as the DFT code divides it among the atoms, and another division would give other shares.", "zero_of_the_shifts": "The blank only adds HfO₂ to HfO₂, which should shift nothing, yet its vacuum step lies 0.21 ± 0.05 V from that of the stack with no layer, for an unknown cause. So the zero of these shifts is unsure by about that much, and those from the blank were mostly more negative than the measured ones. This layer's mean shift is negative from the blank and positive from the stack with no layer, so the calculation doesn't show which way it moves a threshold.", "threshold_shift_of_all_cells_V": {"mean": -0.165, "standard_error": 0.078, "cells": 126, "mean_from_the_stack_with_no_layer": 0.047}, "r2SCAN": {"vacuum_step_hafnia_less_silica_eV": -1.233, "slab_gap_eV": 3.469, "highest_filled_state_shares": {"O": 0.95, "Si": 0.0, "Hf": 0.05, "W": 0.0, "Ta": 0.0}, "lowest_empty_state_shares": {"O": 0.39, "Si": 0.02, "Hf": 0.03, "W": 0.55, "Ta": 0.0}, "threshold_shift_V": 0.011, "largest_force_left_eV_per_angstrom": 0.055, "dopants": {"Ta": {"effective_coordination_number": 4.96, "oxygen_bond_angstrom": 1.921, "share_of_its_oxygens_on_Si": 0.11, "share_of_its_oxygens_on_Hf": 0.78}, "W": {"effective_coordination_number": 4.4, "oxygen_bond_angstrom": 1.818, "share_of_its_oxygens_on_Si": 0.4, "share_of_its_oxygens_on_Hf": 0.4}}, "Si_O_Si_bridges": 45, "oxygens_on_one_Si": 6, "O_O_bonds": 0}, "structure_from_the_learned_potentials": {"cell_angstrom": [10.5, 10.5, 28.0], "elements": "O O Si O Si O Si O O O O Si O Si O O Si O O O O O O Si O O O O Si O O O Si Si Si O O Si O O Si O Si O O Si Si O O Si O Si Si O Si Si O O O O O O O O O O O Si O O Si Si Hf O O Hf O Hf Hf O O O O O O Hf O Hf O O O O O Hf Hf O Hf Hf O O Hf Hf O O Hf Hf Hf O O Hf O Hf O O O O O O Hf Hf O O O Hf O Hf O O O O O O O O O O O O Hf O O O Hf Hf O W O W O O Ta O O Ta O O O O O", "tags": "111000110001001010101111110011110111101001001100010100001011100110110101222222112212222211212222122111211211212111222212121211211121111121121121111111111111111", "positions_angstrom": [[7.37, 3.419, 10.418], [3.03, 5.568, 9.635], [10.209, 5.869, 11.78], [10.055, 2.446, 8.83], [4.059, 4.326, 5.88], [10.076, 6.903, 7.672], [2.401, 6.649, 10.615], [9.491, 0.25, 12.788], [9.13, 8.247, 5.794], [6.52, 6.773, 7.635], [8.006, 0.011, 5.726], [3.705, 0.656, 12.04], [5.602, 4.932, 5.815], [1.937, 6.441, 5.573], [1.505, 7.588, 9.597], [5.473, 0.71, 6.463], [5.3, 6.66, 10.667], [7.048, 4.171, 7.867], [6.602, 6.858, 11.661], [9.766, 10.467, 7.579], [8.974, 0.452, 10.104], [5.462, 7.904, 9.619], [4.024, 0.833, 10.429], [3.881, 1.848, 9.157], [2.89, 3.047, 9.503], [9.322, 7.216, 11.712], [3.003, 5.303, 5.034], [2.064, 6.485, 7.198], [8.368, 0.223, 11.592], [8.514, 6.78, 16.771], [0.985, 4.437, 8.598], [3.833, 7.002, 11.36], [3.913, 1.186, 6.307], [7.899, 7.759, 11.233], [6.292, 3.876, 9.292], [7.231, 1.328, 11.935], [1.313, 6.161, 11.695], [9.46, 9.825, 6.089], [5.559, 5.211, 9.918], [7.665, 1.368, 7.92], [1.809, 9.397, 5.83], [8.078, 7.778, 9.611], [6.841, 5.403, 6.812], [6.835, 9.361, 7.839], [7.66, 9.273, 11.732], [0.098, 3.684, 9.743], [6.793, 7.977, 8.694], [0.389, 10.054, 5.305], [3.007, 0.001, 5.597], [4.501, 3.189, 13.351], [3.948, 2.685, 5.588], [2.602, 4.399, 8.66], [1.074, 7.456, 8.033], [0.328, 6.162, 5.268], [9.141, 1.09, 8.595], [9.542, 6.713, 6.146], [3.127, 3.6, 12.52], [3.537, 4.511, 7.361], [5.315, 2.601, 8.973], [5.873, 3.628, 12.568], [9.769, 4.878, 10.533], [3.166, 1.264, 7.752], [1.465, 8.93, 7.393], [0.884, 3.057, 10.998], [3.916, 9.625, 12.518], [2.218, 7.992, 5.068], [0.755, 2.937, 13.513], [7.213, 2.953, 11.966], [8.254, 5.712, 6.032], [2.16, 1.141, 12.222], [6.946, 0.243, 6.969], [1.77, 2.72, 12.283], [9.78, 8.7, 22.528], [2.776, 2.203, 20.959], [8.025, 4.607, 22.955], [8.028, 0.793, 21.44], [9.774, 2.205, 20.956], [4.527, 0.793, 21.443], [4.522, 4.429, 16.755], [8.014, 1.051, 19.339], [2.776, 7.451, 20.943], [1.028, 9.845, 22.96], [9.747, 4.495, 17.807], [8.031, 9.849, 22.961], [9.778, 4.924, 21.14], [6.278, 8.702, 22.532], [6.276, 10.178, 21.151], [1.029, 6.039, 21.423], [4.486, 3.801, 14.834], [7.699, 8.639, 18.565], [4.524, 9.849, 22.966], [9.847, 1.278, 17.53], [9.783, 7.451, 20.94], [2.778, 3.456, 22.541], [6.277, 3.46, 22.536], [8.025, 2.163, 22.912], [2.813, 2.431, 18.805], [9.776, 3.458, 22.538], [9.779, 10.178, 21.144], [4.185, 9.647, 15.594], [4.342, 10.256, 17.511], [9.819, 6.447, 15.263], [4.529, 2.161, 22.916], [0.443, 4.595, 15.48], [6.245, 7.228, 18.81], [1.028, 0.792, 21.438], [1.248, 4.927, 17.37], [3.081, 6.021, 17.253], [1.028, 7.403, 22.899], [9.744, 2.728, 18.942], [1.028, 4.601, 22.956], [8.195, 10.345, 17.729], [1.044, 6.416, 19.191], [6.23, 0.572, 17.465], [6.278, 4.925, 21.135], [8.03, 7.409, 22.894], [6.273, 2.204, 20.956], [2.779, 4.922, 21.142], [9.649, 7.278, 18.454], [8.028, 6.042, 21.421], [4.858, 7.28, 14.189], [4.529, 4.606, 22.957], [8.018, 6.151, 19.228], [2.777, 8.7, 22.531], [1.123, 0.993, 19.299], [6.217, 2.264, 18.75], [1.023, 2.158, 22.913], [5.987, 5.9, 17.287], [1.145, 3.583, 19.029], [2.689, 3.543, 17.013], [6.28, 7.454, 20.942], [0.717, 10.408, 15.657], [4.743, 8.537, 18.366], [4.52, 6.274, 19.426], [8.508, 3.363, 12.862], [4.555, 3.497, 18.707], [4.531, 7.408, 22.894], [10.093, 9.239, 18.065], [7.749, 4.808, 17.309], [2.778, 10.176, 21.147], [8.465, 4.662, 15.323], [4.436, 0.976, 19.273], [4.528, 6.04, 21.422], [2.924, 7.325, 18.756], [7.84, 3.5, 18.948], [9.686, 3.538, 14.324], [2.292, 9.129, 18.008], [3.786, 8.614, 14.129], [4.542, 1.554, 13.117], [8.244, 10.133, 15.703], [9.691, 10.109, 14.589], [2.712, 1.016, 17.273], [9.974, 5.427, 13.32], [1.009, 0.024, 17.59], [2.194, 7.986, 14.306], [6.329, 3.352, 16.936], [0.479, 6.858, 16.828], [9.374, 1.986, 15.035], [9.75, 8.277, 14.396]]}, "structure_after_r2SCAN": {"cell_angstrom": [10.5, 10.5, 28.0], "elements": "O O Si O Si O Si O O O O Si O Si O O Si O O O O O O Si O O O O Si O O O Si Si Si O O Si O O Si O Si O O Si Si O O Si O Si Si O Si Si O O O O O O O O O O O Si O O Si Si Hf O O Hf O Hf Hf O O O O O O Hf O Hf O O O O O Hf Hf O Hf Hf O O Hf Hf O O Hf Hf Hf O O Hf O Hf O O O O O O Hf Hf O O O Hf O Hf O O O O O O O O O O O O Hf O O O Hf Hf O W O W O O Ta O O Ta O O O O O", "tags": "111000110001001010101111110011110111101001001100010100001011100110110101222222112212222211212222122111211211212111222212121211211121111121121121111111111111111", "positions_angstrom": [[7.341, 3.35, 10.375], [3.013, 5.552, 9.614], [10.185, 5.788, 11.746], [10.055, 2.446, 8.83], [4.059, 4.326, 5.88], [10.076, 6.903, 7.672], [2.379, 6.613, 10.607], [9.428, 0.073, 12.709], [9.13, 8.247, 5.794], [6.52, 6.773, 7.635], [8.006, 0.011, 5.726], [3.686, 0.536, 11.939], [5.602, 4.932, 5.815], [1.937, 6.441, 5.573], [1.503, 7.578, 9.599], [5.473, 0.71, 6.463], [5.288, 6.605, 10.643], [7.048, 4.171, 7.867], [6.609, 6.743, 11.617], [9.766, 10.467, 7.579], [8.963, 0.403, 10.073], [5.465, 7.876, 9.625], [4.087, 0.776, 10.363], [3.894, 1.828, 9.139], [2.914, 3.028, 9.515], [9.311, 7.145, 11.712], [3.003, 5.303, 5.034], [2.064, 6.485, 7.198], [8.306, 0.113, 11.523], [8.344, 6.444, 16.668], [1.0, 4.406, 8.555], [3.822, 6.948, 11.35], [3.913, 1.186, 6.307], [7.892, 7.66, 11.2], [6.274, 3.846, 9.262], [7.136, 1.191, 11.832], [1.285, 6.092, 11.663], [9.46, 9.825, 6.089], [5.519, 5.159, 9.887], [7.665, 1.368, 7.92], [1.809, 9.397, 5.83], [8.088, 7.719, 9.582], [6.841, 5.403, 6.812], [6.835, 9.361, 7.839], [7.583, 9.172, 11.658], [0.091, 3.69, 9.703], [6.793, 7.977, 8.694], [0.389, 10.054, 5.305], [3.007, 0.001, 5.597], [4.457, 3.031, 13.281], [3.948, 2.685, 5.588], [2.61, 4.366, 8.657], [1.074, 7.456, 8.033], [0.328, 6.162, 5.268], [9.141, 1.09, 8.595], [9.542, 6.713, 6.146], [3.103, 3.468, 12.446], [3.537, 4.511, 7.361], [5.309, 2.584, 8.902], [5.841, 3.483, 12.531], [9.734, 4.873, 10.45], [3.166, 1.264, 7.752], [1.465, 8.93, 7.393], [0.866, 3.075, 10.962], [3.87, 9.497, 12.385], [2.218, 7.992, 5.068], [0.727, 2.715, 13.433], [7.161, 2.811, 11.89], [8.254, 5.712, 6.032], [2.138, 1.028, 12.038], [6.946, 0.243, 6.969], [1.75, 2.598, 12.195], [9.594, 8.304, 22.391], [2.59, 1.807, 20.822], [7.839, 4.211, 22.818], [7.842, 0.397, 21.303], [9.588, 1.809, 20.819], [4.341, 0.397, 21.306], [4.355, 4.115, 16.701], [7.84, 0.673, 19.205], [2.59, 7.055, 20.806], [0.842, 9.449, 22.823], [9.577, 4.115, 17.676], [7.845, 9.453, 22.824], [9.592, 4.528, 21.003], [6.092, 8.306, 22.395], [6.09, 9.782, 21.014], [0.843, 5.642, 21.286], [4.389, 3.612, 14.766], [7.546, 8.269, 18.459], [4.338, 9.452, 22.828], [9.667, 0.916, 17.402], [9.597, 7.055, 20.803], [2.592, 3.06, 22.404], [6.091, 3.064, 22.399], [7.839, 1.767, 22.775], [2.636, 2.068, 18.682], [9.59, 3.061, 22.401], [9.593, 9.782, 21.007], [4.066, 9.409, 15.434], [4.154, 9.896, 17.384], [9.668, 6.18, 15.177], [4.343, 1.765, 22.779], [0.33, 4.325, 15.384], [6.072, 6.872, 18.684], [0.842, 0.396, 21.301], [1.076, 4.585, 17.283], [2.902, 5.688, 17.135], [0.841, 7.006, 22.762], [9.567, 2.353, 18.818], [0.842, 4.205, 22.819], [8.013, 9.976, 17.598], [0.874, 6.039, 19.076], [6.053, 0.196, 17.351], [6.092, 4.528, 20.998], [7.844, 7.013, 22.757], [6.087, 1.808, 20.819], [2.593, 4.525, 21.005], [9.465, 6.935, 18.358], [7.842, 5.646, 21.284], [4.923, 7.128, 14.018], [4.343, 4.209, 22.82], [7.835, 5.768, 19.094], [2.591, 8.304, 22.394], [0.932, 0.62, 19.173], [6.048, 1.89, 18.614], [0.837, 1.762, 22.776], [5.835, 5.554, 17.161], [0.964, 3.21, 18.923], [2.521, 3.206, 16.916], [6.094, 7.058, 20.805], [0.591, 10.106, 15.533], [4.568, 8.158, 18.202], [4.343, 5.902, 19.286], [8.499, 3.149, 12.738], [4.386, 3.121, 18.614], [4.345, 7.012, 22.757], [9.921, 8.881, 17.932], [7.594, 4.445, 17.166], [2.591, 9.78, 21.01], [8.349, 4.346, 15.188], [4.249, 0.596, 19.141], [4.342, 5.644, 21.284], [2.757, 6.981, 18.632], [7.666, 3.125, 18.814], [9.638, 3.273, 14.223], [2.141, 8.791, 17.888], [3.772, 8.395, 13.938], [4.488, 1.402, 13.062], [8.085, 9.865, 15.568], [9.555, 9.855, 14.486], [2.53, 0.673, 17.146], [9.918, 5.221, 13.232], [0.834, -0.332, 17.463], [2.203, 7.704, 14.088], [6.154, 2.996, 16.823], [0.317, 6.54, 16.746], [9.32, 1.715, 14.915], [9.628, 8.018, 14.328]]}, "run_times": ["melt and quench of 2 cells with the learned potential PET-MAD, 64 runs (159 atoms): 2,509 to 5,052 s each on 4 vCPUs (AMD EPYC, Intel Xeon).", "r²SCAN relaxation, 128 runs (159 atoms): 104 to 680 s each on 16 vCPUs (AMD EPYC, Intel Xeon).", "HSE06 single point, 4 runs (159 atoms): 399 to 726 s each on 16 vCPUs (AMD EPYC)."]}